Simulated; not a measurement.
{"formula": "Fe3ZnSb12", "space_group": "R-3", "property": "Bader charges", "method": {"name": "r²SCAN, with Bader's analysis of the density", "program": "our DFT code", "known_error": "In our tests on over 100 crystals, our DFT code's and VASP's mean charges of an element differed by 0.01 e in the median, and by about 0.3 e at most, in perchlorates, where our DFT code's match a calculation with all the electrons."}, "notes": ["A Bader charge is not an oxidation state: in a salt it's usually smaller, and in an alloy it also counts how the atoms share the space.", "Our own script averages the atoms' charges, and gives any maximum of the density on a bond between two like atoms of a non-metal or metalloid to those atoms.", "Electrons between the atoms, as in an electride, count as an atom's unless the density has a maximum there.", "The values leave out spin–orbit coupling.", "The remaining notes are on the crystal's structure and ground state.", "r²SCAN puts the magnetic metals Cr, Fe and Co too low in energy beside many of their compounds, so one that has been made can seem unstable, most of all where that element is among its competing phases.", "r²SCAN can give a metal moments that are too large, or that the real one lacks, and can choose the wrong order."], "structure": {"cell": {"a": 13.139, "c": 8.063}, "sites": [["Fe", "9d", 0.5, 0, 0.5], ["Zn", "3b", 0, 0, 0.5], ["Sb", "18f", 0.0084, 0.1829, 0.3236], ["Sb", "18f", 0.0596, 0.7837, 0.1166]], "relaxed_in": "r²SCAN", "starting_structure": "a calculated one, made by putting other elements into a structure from the Materials Project or the Crystallography Open Database and relaxing it with the learned potential PET-OMat"}, "values": {"mean_charges_e": {"Fe": 0.06, "Zn": 0.2, "Sb": -0.03}, "mean_basin_volumes_Å3": {"Fe": 13.7, "Zn": 15.7, "Sb": 28.5}}, "ground_state": {"method": "r²SCAN", "program": "our DFT code", "energy_above_hull_meV_per_atom": 85, "magnetic_order": "antiferromagnetic"}, "run_times": {"this_property": ["Our DFT code, r²SCAN single point with Bader charges (32 atoms, 108 k-points, spin-polarised): 5.7 min on 16 vCPUs (AMD EPYC)."]}}